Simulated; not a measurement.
{"formula": "KPbVBr6", "space_group": "P-31c", "property": "orbital make-up of the electronic states", "method": {"name": "r²SCAN+U+rVV10 (U = 1 eV on V), with Löwdin's projections of the states", "program": "our DFT code", "known_error": "In our tests on eleven compounds of Cr to Ni, VASP's U, which acts on other orbitals than our DFT code's, gave the d states 1 to 9 points more of the valence edge, in one made the lowest empty state another band's, and moved the d states' centre up by up to 0.4 eV and the anion's p down by up to 0.6 in the five where those were compared, while another choice of orbitals often changes a share by 10 to 60% of itself."}, "notes": ["Our DFT code projects the states on free atoms' orbitals, made orthogonal by Löwdin's method, and our own script averages over energy, so counts and shares are approximate.", "A shell's centre is the mean energy of the middle 80% of its filled states, over all its element's atoms, and its marks are the means around their 10% and 90% points. Its count includes its share of the bonds, so a formally empty shell has one too.", "Energies are from the valence-band top, and states are counted down to −17 eV. A shell may have gaps between its marks, so its centre is a mean and needn't be a level. Weight in a distant band can pull a mark far out, and the centre too.", "The U lowers the filled states of the shell that it acts on and raises the empty ones, so these figures depend on its size.", "The shares of the highest filled and the lowest empty state are means over any states that are degenerate with them. Those within 0.3 eV can differ, since a flatter band nearby can outweigh that state.", "The rest of the states lies in shells that aren't named, such as most elements' outer s, or in no orbital, as between the atoms. Most metals' empty p shells aren't projected on, so their neighbours' counts and shares take in part of that weight.", "These states are calculated without spin–orbit coupling, which would split Br 4p and Pb 6p.", "The remaining notes are on the crystal's structure and ground state.", "In our tests on five chlorides and bromides, the gap in r²SCAN with a U was up to 1.5 eV too narrow.", "r²SCAN+U+rVV10 can choose the wrong magnetic order, or give one to a crystal that really has none."], "caution": "The crystal's structure or ground state is in some doubt; see the notes after the results.", "structure": {"cell": {"a": 7.341, "c": 12.962}, "sites": [["K", "2b", 0, 0, 0], ["Pb", "2c", "1/3", "2/3", 0.25], ["V", "2d", "2/3", "1/3", 0.25], ["Br", "12i", 0.0464, 0.3887, 0.6341]], "relaxed_in": "r²SCAN+U+rVV10 (U = 1 eV on V)", "starting_structure": "a calculated one from the Alexandria database"}, "values": {"filled_shells": {"K 3p": {"electrons_per_atom": 6.0, "centre_eV": -12.47, "lower_mark_eV": -12.5, "upper_mark_eV": -12.5}, "Pb 6s": {"electrons_per_atom": 2.0, "centre_eV": -6.56, "lower_mark_eV": -7.7, "upper_mark_eV": -0.7}, "Pb 6p": {"electrons_per_atom": 1.4, "centre_eV": null, "lower_mark_eV": null, "upper_mark_eV": -1.5}, "V 3d": {"electrons_per_atom": 3.4, "centre_eV": -1.86, "lower_mark_eV": -3.6, "upper_mark_eV": -0.3}, "Br 4p": {"electrons_per_atom": 5.5, "centre_eV": -1.97, "lower_mark_eV": -3.4, "upper_mark_eV": -0.7}}, "shares_within_0.3_eV_of_the_valence_band_top_percent": {"Br 4p": 57, "V 3d": 32, "Pb 6s": 10, "the rest": 1}, "shares_within_0.3_eV_of_the_conduction_band_bottom_percent": {"V 3d": 83, "Br 4p": 14, "Pb 6p": 1, "Pb 6s": 1, "the rest": 1}, "shares_of_the_highest_filled_state_percent": {"Br 4p": 56, "V 3d": 34, "Pb 6s": 10, "the rest": 1}, "shares_of_the_lowest_empty_state_percent": {"V 3d": 86, "Br 4p": 12, "Pb 6p": 1, "the rest": 1}, "other_spins_edge_below_the_valence_band_top_eV": 0.38, "other_spins_edge_above_the_conduction_band_bottom_eV": 1.31, "top_and_bottom_have_opposite_spins": false}, "ground_state": {"method": "r²SCAN+U+rVV10", "program": "our DFT code", "energy_above_hull_meV_per_atom": 45, "magnetic_order": "ferromagnetic", "kind_of_order_is_decided_in_this_method": false}, "notes_on_the_results": {"notes": ["Part of Pb 6p lies far down, among the s bands, which pull its lower mark down to −14.2 eV, and can pull its centre too, which comes out at −3.98 eV, so neither is given as a value.", "The highest energy at which K 3p holds most of the states is −12.45 eV, and the next band begins 5.10 eV above that.", "The remaining notes are on the crystal's structure and ground state.", "The magnetic order is undecided, since the lowest states are too close to rank with confidence. The spins lie 7.3 Å or more apart and hardly couple, so they would be paramagnetic at all but the lowest temperatures.", "The electrons with a U may settle in several states, and this is the lowest that a search found in this cell."]}, "run_times": {"this_property": ["Our DFT code, r²SCAN+U+rVV10 single point with density of states (18 atoms, 48 k-points, 405-point k-mesh for the density of states, spin-polarised): 2.0 min on 16 vCPUs (Intel Xeon)."]}}